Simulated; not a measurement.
{"formula": "Rb2SbBr5", "space_group": "I4mm", "property": "band gap", "method": {"name": "HSE06, without phonons or spin–orbit coupling, but for the values that name the coupling", "program": "dft", "known_error": "In our tests on 31 oxides and halides of Zn, Cd, Ga, In, Ge, Sn or Sb, HSE06's gap was nearly always narrower than the measured one, by 0.55 eV on average."}, "notes": ["The change that spin–orbit coupling makes to the gap is from HSE06 made self-consistent with it.", "Coordinates of k are in the reciprocal axes of the conventional cell."], "structure": {"cell": {"a": 7.918, "c": 9.266}, "sites": [["Rb", "4b", 0, 0.5, 0], ["Sb", "2a", 0, 0, 0.2363], ["Br", "2a", 0, 0, 0.5075], ["Br", "8c", 0.2484, 0.2484, 0.2516]], "relaxed_in": "r²SCAN+rVV10", "starting_structure": "a calculated one from the Alexandria database"}, "values": {"band_gap_eV": 3.41, "gap_type": "indirect", "valence_top_at": "zone-boundary point k = (0.5, 0.5, 0.5)", "conduction_bottom_at": "Γ", "least_direct_gap_eV": 3.69, "least_direct_gap_at": "zone-boundary point k = (0.5, 0, 0.5)", "band_gap_with_spin_orbit_eV": 3.33, "least_direct_gap_with_spin_orbit_eV": 3.61}, "ground_state": {"method": "r²SCAN+rVV10", "program": "dft", "energy_above_hull_meV_per_atom": 27, "band_gap_eV": 2.83, "band_gap_with_spin_orbit_eV": 2.76, "magnetic_order": "none"}, "run_times": {"this_property": ["HSE06 single point (8 atoms, 32 k-points): 11 s on 16 vCPUs (Intel Xeon Platinum 8488C).", "HSE06 single point with band energies (8 atoms, 16 k-points, bands at 2 k-points): 8 s on 16 vCPUs (AMD EPYC).", "HSE06+SOC single point with band energies (8 atoms, 16 k-points, bands at 2 k-points): 59 s on 16 vCPUs (AMD EPYC).", "Together these used 21 vCPU-minutes."]}}